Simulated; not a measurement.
{"material": "amorphous Ge₄₆S₅₄", "nominal_atomic_percent": {"Ge": 46.0, "S": 54.0}, "how_its_cells_were_made": "A learned potential (a NEP) cooled 6 melts of about 100 atoms (starting temperature 1200 K) at 0.7 K/ps, under 0.3 GPa, and another, PET-MAD, annealed them. VASP, in r²SCAN+rVV10 without spin, then relaxed each glass's atoms and volume at 0 K. The melts were cooled under a load, which was chosen to bring six trial glasses near their measured densities. So fast a quench leaves more disorder than a real glass has, and the composition may really crystallise or unmix.", "cell": "Number 4 of 6. One cell's values scatter about the glass's.", "atoms_in_the_cell": {"Ge": 46, "S": 54}, "structure": {"method": "A learned potential's quench, last relaxed in r²SCAN+rVV10 by our DFT code.", "cubic_cell_side_angstrom": 13.446, "positions_angstrom": {"Ge": [[3.9, 6.3, 10.6], [6.44, 9.35, 4.22], [1.4, 4.47, 2.51], [3.13, 3.04, 0.08], [9.89, 4.69, 7.76], [9.66, 8.19, 6.04], [3.15, 6.55, 8.22], [6.54, 2.83, 9.16], [5.36, 12.78, 3.71], [10.12, 10.6, 8.65], [1.06, 10.03, 2.81], [2.41, 10.28, 13.25], [10.19, 10.72, 12.13], [6.76, 8.49, 7.88], [9.93, 5.04, 11.17], [8.46, 4.16, 0.85], [1.61, 12.52, 12.53], [13.4, 2.78, 9.42], [12.25, 4.43, 0.15], [13.01, 6.25, 7.01], [2.53, 9.45, 10.95], [3.07, 4.66, 5.69], [0.0, 6.92, 4.65], [11.88, 7.58, 8.89], [2.61, 5.63, 12.7], [12.64, 13.19, 12.7], [6.11, 5.45, 12.96], [8.66, 12.3, 1.33], [13.16, 12.82, 8.82], [3.22, 0.54, 0.16], [3.59, 9.75, 6.44], [8.57, 2.78, 5.25], [2.78, 1.57, 8.74], [11.34, 11.73, 3.54], [1.83, 11.81, 10.16], [0.26, 1.22, 2.27], [5.4, 0.59, 6.53], [9.69, 12.92, 6.18], [3.15, 2.01, 4.03], [12.4, 7.52, 11.44], [5.11, 12.37, 13.41], [3.29, 11.09, 3.56], [11.75, 5.94, 3.01], [8.84, 9.93, 1.87], [9.35, 4.04, 3.2], [5.64, 13.4, 10.1]], "S": [[7.03, 11.45, 4.55], [12.02, 6.69, 0.95], [12.48, 0.87, 10.55], [11.98, 9.62, 7.88], [0.91, 2.76, 4.12], [9.86, 9.06, 0.13], [8.58, 10.01, 7.12], [3.64, 12.89, 9.04], [5.37, 10.36, 7.52], [2.53, 0.2, 2.39], [9.68, 6.87, 8.36], [0.07, 9.14, 4.63], [9.82, 3.35, 9.5], [2.52, 11.56, 5.76], [9.26, 12.68, 12.67], [4.43, 2.58, 7.61], [3.65, 3.64, 2.35], [6.05, 5.43, 10.7], [9.96, 3.28, 12.87], [4.2, 8.87, 4.35], [9.18, 9.69, 10.43], [4.49, 10.36, 0.75], [4.4, 6.53, 0.42], [1.37, 8.71, 1.04], [9.98, 13.38, 2.77], [12.43, 5.14, 11.23], [11.95, 12.31, 5.53], [8.07, 6.27, 0.22], [0.96, 1.22, 7.56], [1.22, 7.61, 10.7], [6.64, 13.31, 1.43], [8.0, 4.5, 6.59], [11.74, 4.44, 6.54], [7.02, 0.39, 8.37], [2.16, 2.71, 10.47], [6.4, 3.4, 0.4], [7.25, 7.73, 5.56], [10.23, 12.76, 8.56], [9.61, 6.25, 3.63], [2.13, 8.48, 7.56], [0.87, 2.47, 0.35], [7.03, 8.69, 2.19], [10.21, 9.75, 3.62], [2.08, 6.23, 4.11], [6.7, 1.68, 4.83], [4.68, 6.06, 6.7], [12.97, 11.52, 2.03], [11.55, 3.65, 2.91], [12.31, 11.04, 11.64], [10.3, 1.75, 6.1], [5.97, 11.66, 11.43], [5.59, 1.86, 11.11], [4.53, 8.49, 10.6], [1.48, 5.03, 7.58]]}}, "density": {"method": "The volume that VASP's r²SCAN+rVV10 gave after the learned potential's quench.", "known_error": "It was about 4% under the measured density in 32 chalcogenide glasses and films.", "g_per_cm3": 3.46}, "thermal_conductivity": {"method": "Calculated by the harmonic theory of Allen and Feldman, in r²SCAN+rVV10 without spin, by our plane-wave PAW DFT code. That relaxed the cell's atoms again at its volume, to 0.003 eV/Å, and found its force constants by perturbation theory, at 300 eV and Γ. They were interpolated to 4×4×4 wavevectors, with the long-ranged forces of the Born charges. A mode's diffusivity sums its couplings to the others by the heat flux, and we gave that sum's delta function a Gaussian's standard deviation of 0.58 meV, which is four spacings of the lower half of the modes. The modes have Bose–Einstein statistics, and the structure is frozen at every temperature. Anharmonicity, the long free paths of sound waves, any electrons' heat and a film's interfaces are left out.", "known_error": "It usually reads low, and it failed its check on changes. For about 35 chalcogenide glasses and films at room temperature, it gave a median of about 0.75 of the measured value, and 0.6 to 1.15 for eight in ten. Most bulk selenides read about 0.7, as did Ge₂Sb₂Te₅, the best-measured film, while one laboratory's films and two Te-rich glasses mostly read high. It followed the changes among bulk Ge–Ga–Se glasses, but among like tellurides it did worse than assuming none. Other temperatures are unchecked, and many such glasses soften or crystallise below 600 K.", "cautions": ["Some of these results are doubtful; see the notes after them."], "at_300_k_w_per_m_k": 0.254, "along_x_y_and_z_at_300_k_w_per_m_k": [0.257, 0.199, 0.305], "by_temperature_w_per_m_k": {"100 K": 0.205, "150 K": 0.23, "200 K": 0.243, "250 K": 0.25, "300 K": 0.254, "400 K": 0.258, "500 K": 0.26, "600 K": 0.262}, "notes_on_the_results": {"cautions": ["In this cell, some interpolated modes away from Γ are imaginary, and are left out."]}}, "dielectric_response": {"method": "Perturbation theory in r²SCAN+rVV10 by our DFT code, on one shifted k-point, with the ions' part from the harmonic modes at Γ. One soft mode can dominate that part in a cell.", "known_error": "These weren't checked against measurements, and defect levels in a quenched cell's gap can inflate them. In 99 chalcogenide cells the electronic constant was a median 6% above that of a method in VASP, and the static one 9%. In this cell, the program warned that the k-points may be too few for this response.", "electronic_dielectric_constant": 8.07, "static_dielectric_constant": 15.2, "mean_born_charges_e": {"Ge": 2.22, "S": -1.89}}, "run_times": ["r²SCAN+rVV10 relaxation, perturbation theory with a field and Allen–Feldman sums in our DFT code (100 atoms): 522 s on 16 vCPUs (AMD EPYC)."]}